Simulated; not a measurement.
{"formula": "Na5H29I2O24", "space_group": "P-1", "property": "relaxed structure and formation energy", "method": {"name": "r²SCAN+rVV10", "program": "dft", "known_error": "On layered crystals in our tests, it missed measured formation enthalpies by 0.08 eV per atom and volumes by 1.9% on average. Its competing phases and elements may have used any of our builds. Put on one zero, their energies agreed within 0.13 meV per atom in nine of ten, but about one magnetic run in fifty ended in another state."}, "notes": ["The values with spin–orbit coupling rest on a further run, with no atom moved. All the others leave it out.", "The hull is built from a list of measured and predicted phases of these elements, in the same method. Most of those were relaxed by a learned potential and then loosely by DFT, which in a few left the potential's cell as it was.", "The formation energy leaves out zero-point energy, which matters with so much hydrogen.", "A label such as Na1 counts that element's sites, in the structure's order.", "The formation energy is relative to bcc Na, H₂ molecules, solid I₂ and O₂ molecules.", "Our list of phases has no other structure of this formula, so none was compared.", "The gap in r²SCAN+rVV10 is typically 20 to 30% too narrow, by our tests."], "caution": "Some of these results are doubtful; see the notes after them.", "values": {"formation_energy_eV_per_atom": -1.081, "energy_above_hull_meV_per_atom": 26, "cohesive_energy_eV_per_atom": 3.49, "band_gap_eV": 2.71, "gap_is_direct": true, "least_direct_gap_eV": 2.71, "density_g_per_cm3": 2.3, "volume_Å3_per_atom": 9.41, "magnetic_order": "none", "formation_energy_with_spin_orbit_eV_per_atom": -1.078, "band_gap_with_spin_orbit_eV": 2.71, "least_direct_gap_with_spin_orbit_eV": 2.71, "dimensions_of_bonding": 2, "is_polar": false, "nearest_neighbours_Å": {"H–O": 0.97, "I–O": 1.79, "Na–O": 2.28}, "neighbours": {"Na1": "6 O (2 at 2.31, 2 at 2.41 and 2 at 2.43 Å) [NaO₆ octahedron, angles 84 to 96°]", "Na2 and Na3": "6 O at 2.28 to 2.72 Å", "H1": "2 O at 1.21 Å (180° apart)", "H2, H5, H8, H10, H11, H12 and H15": "1 O at 0.97 to 0.99 Å, facing 1 O at 1.79 to 1.91 Å (O–H···O 153 to 173°)", "H3 and H7": "1 O at 0.97 Å, facing 1 O at 2.05 to 2.20 Å (O–H···O 157 to 167°)", "H4, H6, H9, H13 and H14": "1 O at 0.98 to 1.00 Å, facing 1 O at 1.64 to 1.75 Å (O–H···O 157 to 170°)", "I": "6 O at 1.79 to 2.02 Å [IO₆ octahedron, uneven bonds, angles 77 to 100°]", "O1, O2, O4 and O10": "2 H at 0.97 to 1.00 Å (104 to 109° apart) and 2 Na at 2.28 to 2.51 Å (Na–O–Na 87 to 98°)", "O3": "2 H at 0.97 and 1.21 Å (114° apart) and 2 Na at 2.38 and 2.72 Å (Na–O–Na 124°)", "O5 and O12": "1 H at 1.71 to 1.75 Å (bonded to another atom) and 1 I at 1.79 to 1.81 Å", "O6 and O7": "2 H at 0.97 to 0.98 Å (105 to 106° apart) and 1 Na at 2.29 to 2.31 Å", "O8": "1 H at 1.82 Å (bonded to another atom), 2 I at 2.01 and 2.02 Å (I–O–I 103°) and 1 Na at 2.51 Å", "O9": "2 H at 1.80 Å (bonded to other atoms), 1 I at 1.83 Å and 1 Na at 2.56 Å", "O11": "1 H at 0.99 Å, 1 I at 2.00 Å and 1 Na at 2.60 Å"}, "shortest_distances_of_other_pairs_Å": {"Na–Na": 3.32}, "lowest_mixture_of_other_formulas": [{"formula": "H2O", "space_group": "R-3", "share_of_atoms": 0.725, "formation_energy_eV_per_atom": -1.067, "structure_is_from": "the Materials Project"}, {"formula": "Na5IO6", "space_group": "C2/m", "share_of_atoms": 0.15, "formation_energy_eV_per_atom": -1.51, "structure_is_from": "the Materials Project"}, {"formula": "NaIO3", "space_group": "Pnma", "share_of_atoms": 0.104, "formation_energy_eV_per_atom": -1.011, "structure_is_from": "the Materials Project"}, {"formula": "O2", "space_group": "C2/m", "share_of_atoms": 0.021, "formation_energy_eV_per_atom": -0.068, "structure_is_from": "the Materials Project"}], "energy_above_that_mixture_meV_per_atom": 26}, "structure": {"cell": {"a": 8.915, "b": 8.98, "c": 8.599, "alpha": 122.31, "beta": 97.62, "gamma": 95.81}, "sites": [["Na", "1a", 0, 0, 0], ["Na", "2i", 0.1064, 0.6096, 0.8489], ["Na", "2i", 0.3761, 0.3617, 0.6279], ["H", "1c", 0, 0.5, 0], ["H", "2i", -0.0781, 0.6844, 0.6276], ["H", "2i", 0.0433, 0.8227, 0.2141], ["H", "2i", 0.1634, 0.1737, 0.6748], ["H", "2i", 0.0769, 0.8027, 0.646], ["H", "2i", 0.1595, 0.3569, 0.8569], ["H", "2i", 0.1792, 0.5763, 0.1767], ["H", "2i", 0.2038, 0.933, 0.2544], ["H", "2i", 0.2775, 0.3231, 0.2654], ["H", "2i", 0.2533, 0.0944, 0.9203], ["H", "2i", 0.3017, 0.5278, 0.4208], ["H", "2i", 0.3457, 0.0791, 0.0766], ["H", "2i", 0.3966, 0.7431, 0.8099], ["H", "2i", 0.4295, 0.7112, 0.9696], ["H", "2i", 0.4366, 0.7469, 0.2437], ["I", "2i", 0.4056, 0.9532, 0.616], ["O", "2i", 0.0278, 0.7447, 0.7003], ["O", "2i", 0.1445, 0.2941, 0.7169], ["O", "2i", 0.1142, 0.4708, 0.0634], ["O", "2i", 0.107, 0.8687, 0.1598], ["O", "2i", 0.2128, 0.981, 0.6527], ["O", "2i", 0.256, 0.1208, 0.0464], ["O", "2i", 0.2811, 0.4086, 0.4001], ["O", "2i", 0.3813, 0.0329, 0.437], ["O", "2i", 0.3578, 0.7199, 0.4112], ["O", "2i", 0.3667, 0.6562, 0.8423], ["O", "2i", 0.4799, 0.2178, 0.8027], ["O", "2i", 0.476, 0.914, 0.7935]], "relaxed_in": "r²SCAN+rVV10", "before_relaxation": {"source": "a calculated one from the Materials Project", "space_group": "P-1", "cell": {"a": 8.873, "b": 8.892, "c": 9.14, "alpha": 117.89, "beta": 100.1, "gamma": 94.22}, "sites": [["Na", "1a", 0, 0, 0], ["Na", "2i", 0.1264, 0.6188, 0.8868], ["Na", "2i", 0.3589, 0.3502, 0.6454], ["H", "1c", 0, 0.5, 0], ["H", "2i", 0.0065, 0.6407, 0.6054], ["H", "2i", 0.055, 0.7974, 0.1798], ["H", "2i", 0.0975, 0.1488, 0.6261], ["H", "2i", 0.112, 0.8191, 0.6942], ["H", "2i", 0.1544, 0.2916, 0.8198], ["H", "2i", 0.1867, 0.5375, 0.1462], ["H", "2i", 0.2135, 0.9247, 0.253], ["H", "2i", 0.2216, 0.3683, 0.347], ["H", "2i", 0.3028, 0.0892, 0.9274], ["H", "2i", 0.3327, 0.5465, 0.4461], ["H", "2i", 0.3393, 0.126, 0.1151], ["H", "2i", 0.4043, 0.715, 0.8126], ["H", "2i", 0.4453, 0.7092, 0.9839], ["H", "2i", 0.4471, 0.7819, 0.2565], ["I", "2i", 0.4061, 0.9188, 0.5904], ["O", "2i", 0.0415, 0.7433, 0.7168], ["O", "2i", 0.1149, 0.2734, 0.7035], ["O", "2i", 0.1195, 0.4533, 0.036], ["O", "2i", 0.1262, 0.8633, 0.1512], ["O", "2i", 0.2063, 0.9282, 0.6145], ["O", "2i", 0.2537, 0.1087, 0.0211], ["O", "2i", 0.2804, 0.4528, 0.4607], ["O", "2i", 0.3731, 0.0354, 0.4423], ["O", "2i", 0.3747, 0.7086, 0.3906], ["O", "2i", 0.3835, 0.6419, 0.8653], ["O", "2i", 0.4707, 0.1699, 0.7806], ["O", "2i", 0.4831, 0.8431, 0.7372]]}}, "notes_on_the_results": {"notes": ["DFT reaches this structure both by itself and after a learned potential has taken the relaxation's first steps. No distortion of lower symmetry was looked for, except any that an order of spins or orbitals brings, so the crystal may be unstable against one.", "The crystal's relaxation moved far from the starting structure.", "Through its 6 O, Na1 shares edges with 2 Na. Through its 6 O, Na2 shares edges with 3 Na. Through its 6 O, Na3 shares edges with 1 Na and 2 I. Through its 6 O, I shares edges with 2 Na and 1 I.", "The strongest bonds, judged by their lengths, form layers, and the shortest contact between those is H–O at 1.74 Å. Between atoms other than H it is O–O at 2.70 Å.", "No moments survive from a start with parallel spins.", "The band gap is direct, at Γ. The valence bands are as high at the zone-boundary point k = (0.5, 0.5, −0.5), to within 0.01 eV. Here k is in the reciprocal axes of the conventional cell."]}, "run_times": {"relaxation_and_ground_state": ["The learned potential PET-MAD, first guess at the structure, which DFT may not use (60 atoms): 39 s on 4 vCPUs (AMD EPYC).", "r²SCAN+rVV10 single point, 3 runs (60 atoms): from 9 s (12 k-points) to 21 s (3×3×3 k-mesh, spin-polarised) on 16 vCPUs (AMD EPYC), summing to 47 s.", "r²SCAN+rVV10 relaxation, 4 runs (60 atoms): from 10 s (12 k-points, 2 steps) to 52 s (3×3×3 k-mesh, 13 steps) on 16 vCPUs (AMD EPYC), summing to 2.2 min.", "r²SCAN+rVV10 single point with band energies, 2 runs (60 atoms, 3×3×3 k-mesh): 22 s (bands at 29 k-points) and 40 s (bands at 107 k-points) on 16 vCPUs (AMD EPYC).", "r²SCAN+rVV10+SOC single point with band energies (60 atoms, 12 k-points, bands at 12 k-points): 25 s on 16 vCPUs (AMD EPYC).", "Together these used 74 vCPU-minutes."]}}